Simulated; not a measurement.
{"formula": "Ba2SrO3", "space_group": "Fddd", "property": "surface energy and band edges", "of": {"face": "(1 0 2)", "termination": "BaSrO2, with Ba2O2 at 0.51 Å beneath it as cut"}, "method": {"name": "r²SCAN on a slab, with HSE06 for the band edges that are marked so", "program": "dft", "known_error": "In our tests on ten faces, ionisation energies were on average 0.4 eV off in HSE06 and 0.8 in r²SCAN, and up to 1.1 and 1.7 too low (MgO), and seven faces' affinities 0.3 and 0.4 eV off on average, and up to 0.9 and 1.2; the surface energy is untested."}, "notes": ["The band edges are the crystal's own, and leave out the face's states in the gap.", "The cut breaks 10.7 Ba–O (2.67 to 2.83 Å) and 5.3 Sr–O (2.63 Å) bonds per nm², for the two new faces together.", "The slab is bare and stoichiometric. A learned potential (PET-OMat) chose its cut and starting positions, from which r²SCAN relaxed it, with its middle held. A reconstruction may have been missed.", "The remaining notes are on the crystal's structure and ground state.", "The gap in r²SCAN is typically 20 to 30% too narrow, by our tests."], "values": {"surface_energy_J_per_m2": 0.56, "ionisation_energy_eV": 3.3, "electron_affinity_eV": 0.6, "ionisation_energy_hse06_eV": 3.91, "electron_affinity_hse06_eV": 0.24, "filled_surface_states_above_valence_top_eV": 0.13, "tensile_surface_stress_averaged_over_directions_N_per_m": 1.0, "outer_atoms_move_out_from_slab_middle_A": {"O": -0.13, "Ba": 0.03, "Sr": -0.13}}, "structure": {"origin_choice": 2, "cell": {"a": 7.67, "b": 10.831, "c": 22.971}, "sites": [["Ba", "16g", 0.125, 0.125, 0.0405], ["Ba", "16g", 0.125, 0.125, 0.3771], ["Sr", "16g", 0.125, 0.125, 0.5422], ["O", "16e", 0.3887, 0.125, 0.125], ["O", "32h", 0.1187, 0.3687, 0.7116]], "relaxed_in": "r²SCAN", "starting_structure": "a calculated one from the Alexandria database", "slab": {"atoms": 144, "thickness_A": 19.1, "surface_cell": {"a": 10.83, "b": 14.83, "gamma": 68.6}}}, "ground_state": {"method": "r²SCAN", "program": "dft", "energy_above_hull_meV_per_atom": 19, "magnetic_order": "none"}, "notes_on_the_results": {"notes": ["Another cut of this face gives 0.61 J/m²."]}, "run_times": {"this_property": ["The learned potential PET-OMat, first guess at the structure, which DFT may not use (24 atoms): 8 s on 4 vCPUs (AMD EPYC).", "The learned potential PET-OMat, screening and relaxations of candidate slabs, 4 runs: from 82 s (at most 128 atoms, 1 face) to 4.7 min (at most 128 atoms, 14 faces) on 16 vCPUs, summing to 10 min.", "r²SCAN relaxation in a fixed cell, 8 runs (cell with vacuum): from 33 s (48 atoms, 6 k-points, 5 steps) to 1.8 min (96 atoms, 4 k-points, 6 steps) on 16 vCPUs, summing to 10 min.", "r²SCAN single point, 12 runs: from 8 s (24 atoms, 36 k-points) to 3.1 min (144 atoms, 4 k-points, cell with vacuum) on 16 vCPUs, summing to 14 min.", "r²SCAN single point, 3 runs: from 33 s (24 atoms, 30 k-points) to 39 s (48 atoms, 2 k-points, cell with vacuum) on 4 vCPUs (Intel Xeon), summing to 1.8 min.", "r²SCAN single point with band energies, 4 runs (cell with vacuum): from 2.2 min (72 atoms, 6 k-points, bands at 17 k-points) to 7.2 min (144 atoms, 4 k-points, bands at 10 k-points) on 16 vCPUs (Intel Xeon), summing to 20 min.", "r²SCAN single point with band energies (24 atoms, 25 k-points, bands at 1 k-point): 31 s on 4 vCPUs (Intel Xeon).", "HSE06 single point with band energies (24 atoms, 25 k-points, bands at 3 k-points): 44 s on 16 vCPUs (Intel Xeon).", "HSE06 single point, 4 runs (2 k-points, cell with vacuum): from 40 s (48 atoms) to 5.3 min (96 atoms) on 16 vCPUs (Intel Xeon), summing to 13 min.", "Together these used 18 vCPU-hours.", "These runs were for 4 cuts of its faces together."]}}